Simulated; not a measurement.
{"formula": "Cu2O(SO4)", "space_group": "C2/m", "property": "relaxed structure and ground state", "method": {"name": "AM05", "program": "VASP 6.6.1", "in_general": "The crystal is relaxed with density functional theory in VASP, a plane-wave PAW code, using AM05, a GGA functional, with spin. DFT starts from a learned potential's guess (PET-MAD or PET-OMat) where that lies near the starting structure, and from the starting structure too where the guess goes far. A few collinear magnetic orders are tried wherever a moment survives, and the relaxation keeps the starting symmetry unless such an order lowers it. All this is at 0 K, for perfectly ordered crystals, without zero-point energy, spin–orbit coupling, a Hubbard U or long-range dispersion forces. VASP gives the energies, forces and stresses, and our own optimiser moves the atoms and the cell, with the stress corrected for the finite cutoff.", "caveats": ["The ground state's runs didn't search the filling of the open d or f shell, so a state of lower energy, perhaps with a gap, may have been missed."]}, "caution": "Some of these results are doubtful; see the notes after them.", "values": {"volume_Å3_per_atom": 12.15, "density_g_per_cm3": 4.09, "band_gap_eV": 0.08, "least_direct_gap_eV": 0.12, "magnetic_order": "antiferromagnetic", "net_spin_moment_μB_per_formula_unit": 0.0, "largest_atomic_spin_moment_μB": 0.45}, "structure": {"cell": {"a": 9.395, "b": 6.34, "c": 7.845, "beta": 123.69}, "sites": [["Cu", "4e", 0.25, 0.25, 0], ["Cu", "4i", 0.0809, 0, 0.2174], ["S", "4i", 0.4059, 0, 0.6875], ["O", "4i", 0.1497, 0, 0.0189], ["O", "4i", 0.3045, 0, 0.4615], ["O", "4i", 0.3031, 0, 0.7742], ["O", "8j", 0.0197, 0.3065, 0.7548]], "relaxed_in": "AM05", "starting_structure": "a measured one from the Crystallography Open Database", "before_relaxation": {"space_group": "C2/m", "cell": {"a": 9.37, "b": 6.319, "c": 7.639, "beta": 122.34}, "sites": [["Cu", "4e", 0.25, 0.25, 0], ["Cu", "4i", 0.0721, 0, 0.2182], ["S", "4i", 0.3976, 0, 0.6843], ["O", "4i", 0.1514, 0, 0.0217], ["O", "4i", 0.2947, 0, 0.4593], ["O", "4i", 0.2962, 0, 0.7768], ["O", "8j", 0.0084, 0.3094, 0.7502]]}}, "measured": ["Measured at an unlisted temperature: a = 9.370 Å, b = 6.319 Å, c = 7.639 Å and β = 122.34° (Effenberger, Monatshefte für Chemie - Chemical Monthly, 1985; COD 9009694). The relaxed volume is 1.7% larger. In the measured cell, the relaxed fractional coordinates put every atom within 0.10 Å of its measured place."], "notes_on_the_results": {"notes": ["Relaxed Cu₂O(SO₄): space group C2/m, 16 atoms in the primitive cell, 12.15 Å³ per atom, 4.09 g/cm³", "Neighbours: Cu1 has 6 O (2 at 1.89, 2 at 1.97 and 2 at 2.62 Å). Cu2 has 5 O at 1.90 to 2.22 Å [distorted CuO₅ trigonal bipyramid]. S has 4 O (1 at 1.46, 1 at 1.48 and 2 at 1.52 Å). O1 has 4 Cu (2 at 1.89, 1 at 1.92 and 1 at 1.99 Å). O2 has 1 S at 1.48 Å and 1 Cu at 1.90 Å (S–O–Cu 146°). O3 has 1 S at 1.46 Å and 2 Cu at 2.62 Å. O4 has 1 S at 1.52 Å and 2 Cu at 1.97 and 2.22 Å. The shortest Cu–Cu distance is 2.86 Å.", "Elemental S couldn't be calculated in AM05, so there is no formation energy.", "Elemental O couldn't be calculated in AM05, so there is no formation energy.", "Magnetism: antiferromagnetic, with no net moment. Spins are parallel out to 2.86 Å, and opposed in half of the Cu1–Cu2 pairs at 3.03 Å and in all of the Cu1–Cu1 pairs at 3.17 Å. The spins form (010) layers 1.6 Å apart, two up and two down. The moments within atomic spheres, whose radii are about 0.4 of each atom's shortest bond and so grow with it, are Cu1 ±0.31, Cu2 ±0.45, O1 ±0.22, O4 ±0.02 μB.", "This is the lowest state found from 15 collinear starts. On the structure relaxed from parallel spins, rougher runs with fewer k-points give the states these energies in meV per Cu, by the share of pairs that are opposed: none of Cu2–Cu2 at 2.82 Å, half of Cu1–Cu2 at 3.04 Å and none of Cu2–Cu2 at 4.93 Å, −4.0; this order (none of Cu2–Cu2 at 2.82 Å, half of Cu1–Cu2 at 3.04 Å and all of Cu2–Cu2 at 4.93 Å), −3.7; all of Cu2–Cu2 at 2.82 Å, half of Cu1–Cu2 at 3.04 Å and all of Cu2–Cu2 at 4.93 Å, −1.3; parallel (0.3 μB on only half of the Cu), 0. With each relaxed and with the full k-points, this state lies 8.3 meV per Cu below parallel spins. The order that is lowest in the list has no final run to set against this one, so the pattern of the opposed spins is in doubt. The list leaves out further states, from −1.1 up.", "This order shifts atoms by up to 0.02 Å, which is averaged out in the structure above. Before that averaging, Cu2 has 5 O at 1.90 to 2.24 Å.", "Band gap (AM05): 0.08 eV, indirect. The least direct gap is 0.12 eV. That is in the zone of the magnetic cell, which is twice as large as the crystal's primitive cell and folds its bands."], "on_the_method": {"caveats": ["The order that is lowest in the list has no final run to set against this one, so the pattern of the opposed spins is in doubt."]}}, "run_times": {"this_calculation": ["VASP, AM05 single point, 21 runs: from 3.8 min (16 atoms, 64 k-points, light settings) to 1.9 h (32 atoms, 120 k-points, spin-polarised) on 32 vCPUs (AMD EPYC), summing to 11 h.", "The learned potential PET-OMat, finite-difference Hessian to precondition DFT's relaxation, 2 runs: 7 s (16 atoms) and 15 s (32 atoms) on 4 vCPUs.", "VASP, AM05 relaxation, 2 runs (spin-polarised): 20 min (16 atoms, 120 k-points, 3 steps) and 4.6 h (32 atoms, 60 k-points, 5 steps) on 32 vCPUs (AMD EPYC).", "VASP, AM05 single point with band energies (32 atoms, 120 k-points, bands at 252 k-points, spin-polarised): 2.6 h on 32 vCPUs (Intel Xeon).", "Together these used 580 vCPU-hours."]}}